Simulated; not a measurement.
{"formula": "Ti5Ru4In", "space_group": "P4/mmm", "property": "Mössbauer parameters", "of": {"nucleus": "99Ru"}, "method": {"name": "r²SCAN", "program": "dft", "known_error": "In our tests its isomer shifts missed 11 measured ones by 0.06 mm/s on average, of a range of 1.9."}, "notes": ["The parameters are for atoms at rest. Velocities are for the γ ray of 89.4 keV. The coupling is eQVzz, for the excited level's tabulated quadrupole moment Q of +231 mb (Stone, IAEA, INDC(NDS)-0833, 2021). A site's number counts its element's sites in the structure's order.", "The isomer shift is against Ru metal, from the density at the nucleus by a straight line that is fitted to the measured shifts of 11 sites. Four of those are complex ions, which we calculated in salts of our own choice. We haven't compared this nucleus's calculated couplings with measured ones.", "Spin–orbit coupling is left out, which can move the gradients at and beside In. In our tests it moved some heavy elements' by next to nothing, and Bi's in Bi₂Se₃ by over half."], "values": {"sites": {"Ru1": {"isomer_shift_mm_per_s": 0.02, "quadrupole_coupling_mm_per_s": 0.04, "Vzz_1e21_V_per_m2": 0.5, "asymmetry": 0, "Vzz_axis": "along c"}, "Ru2": {"isomer_shift_mm_per_s": 0.06, "quadrupole_coupling_mm_per_s": 0.18, "Vzz_1e21_V_per_m2": 2.31, "asymmetry": 0, "Vzz_axis": "along c"}}, "mean_isomer_shift_mm_per_s": 0.04}, "structure": {"cell": {"a": 3.073, "c": 16.217}, "sites": [["Ti", "1a", 0, 0, 0], ["Ti", "2g", 0, 0, 0.1886], ["Ti", "2g", 0, 0, 0.3754], ["Ru", "2h", 0.5, 0.5, 0.094], ["Ru", "2h", 0.5, 0.5, 0.283], ["In", "1d", 0.5, 0.5, 0.5]], "relaxed_in": "r²SCAN", "starting_structure": "a calculated one from the Alexandria database"}, "ground_state": {"method": "r²SCAN", "program": "dft", "energy_above_hull_meV_per_atom": 43, "magnetic_order": "none"}, "notes_on_the_results": {"notes": ["At Ru1, a coarser mesh of k-points changes the quadrupole coupling by 0.01 mm/s.", "By Löwdin's projections, Ru1's d orbitals hold 7.43 electrons, and dxy + dx²−y² − (dxz + dyz)/2 − dz² is −0.01, with z along the axis of Vzz; Ru2's d orbitals hold 7.41 electrons, and dxy + dx²−y² − (dxz + dyz)/2 − dz² is −0.04, with z along the axis of Vzz. These counts move charge from anions to cations, so they compare only between sites with like neighbours, and to about 0.03 electron. A positive imbalance makes Vzz more positive, but uneven p orbitals, which aren't counted, often outweigh it."]}, "run_times": {"this_property": ["r²SCAN single point with electric field gradients, 2 runs (10 atoms): 9 s (1,350 k-points) and 12 s (2,646 k-points) on 16 vCPUs (AMD EPYC).", "r²SCAN single point (10 atoms, 576 k-points): 56 s on 4 vCPUs (Intel Xeon).", "Together these used 9.3 vCPU-minutes."]}}